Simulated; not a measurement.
{"formula": "Y3Au2Zn9", "space_group": "Immm", "property": "orbital make-up of the electronic states", "method": {"name": "r²SCAN, with Löwdin's projections of the states", "program": "our DFT code", "known_error": "In our tests on 61 crystals, our DFT code and VASP agreed within 0.05 eV on a centre and 1 point on a share nine times in ten, but another choice of orbitals often changes a share by 10 to 60% of itself, and typically moves a centre by 0.1 eV, or by 0.3 for an early metal's d and 0.7 for a metal's p."}, "notes": ["Our DFT code projects the states on free atoms' orbitals, made orthogonal by Löwdin's method, and our own script averages over energy, so counts and shares are approximate.", "A shell's centre is the mean energy of the middle 80% of its filled states, over all its element's atoms, and its marks are the means around their 10% and 90% points. Its count includes its share of the bonds, so a formally empty shell has one too.", "In our tests against measurement (in arXiv:1505.05245 and arXiv:2007.11150), r²SCAN put the d states of Zn and Cd 1.6 to 3.2 eV too high.", "Energies are from the Fermi level, and states are counted down to −12 eV, or −17 for Y 4d and Zn 3d. A shell may have gaps between its marks, so its centre is a mean and needn't be a level. Weight in a distant band can pull a mark far out, and the centre too.", "Densities of states are of both spins, and are converged to about 5%, except beside narrow peaks and in dips. Those at the Fermi level are averaged over about 0.1 eV, so beside a steep edge they take in its tail.", "The rest of the states lies in shells that aren't named, such as most elements' outer s, or in no orbital, as between the atoms. Most metals' empty p shells aren't projected on, so their neighbours' counts and shares take in part of that weight.", "The d shell of Y is wide enough to take in part of the neighbours' states, so its weight in the filled states and at the Fermi level can be too high.", "These states are calculated without spin–orbit coupling, which would split Au 5d."], "structure": {"cell": {"a": 4.322, "b": 8.833, "c": 13.04}, "sites": [["Y", "2a", 0, 0, 0], ["Y", "4i", 0, 0, 0.3017], ["Au", "4h", 0, 0.1988, 0.5], ["Zn", "2d", 0.5, 0, 0.5], ["Zn", "8l", 0, 0.2787, 0.1356], ["Zn", "8l", 0, 0.3611, 0.3314]], "relaxed_in": "r²SCAN", "starting_structure": "a calculated one from the Alexandria database"}, "values": {"filled_shells": {"Y 4d": {"electrons_per_atom": 2.7, "centre_eV": -2.22, "lower_mark_eV": -6.6, "upper_mark_eV": -0.2}, "Au 5d": {"electrons_per_atom": 9.7, "centre_eV": -5.05, "lower_mark_eV": -6.6, "upper_mark_eV": -3.9}, "Zn 3d": {"electrons_per_atom": 10.0, "centre_eV": -7.53, "lower_mark_eV": -8.0, "upper_mark_eV": -6.9}}, "states_at_the_fermi_level_per_eV_per_atom": 0.38, "mean_states_per_eV_per_atom_in_ranges_from_the_fermi_level": {"−1.5 to 0 eV": 0.45, "−0.3 to 0 eV": 0.47, "0 to 0.3 eV": 0.37, "0 to 1.5 eV": 0.36}, "shares_at_the_fermi_level_percent": {"Y 4d": 57, "Au 5d": 2, "Zn 3d": 2, "the rest": 39}, "states_at_the_fermi_level_per_eV_per_atom_of_its_element": {"Y 4d": 1.03, "Au 5d": 0.065, "Zn 3d": 0.009}}, "ground_state": {"method": "r²SCAN", "program": "our DFT code", "energy_above_hull_meV_per_atom": 28, "magnetic_order": "none"}, "notes_on_the_results": {"notes": ["Within 1.5 eV of the Fermi level the density of states, per eV and atom and averaged over about 0.1 eV, is highest (0.52) at −0.85 eV. It stays above half of that from −1.98 to +1.23 eV, which reaches beyond those 1.5 eV. Within 1.5 eV of the Fermi level it is lowest (0.24) at +1.30 eV."]}, "run_times": {"this_property": ["Our DFT code, r²SCAN single point with density of states (14 atoms, 9×9×9 k-mesh, 17×17×17 k-mesh for the density of states): 1.7 min on 16 vCPUs (AMD EPYC)."]}}